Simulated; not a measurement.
{"series": "elimination from an adsorbed fragment, as the crystal changes (reaction: SiH₂CH₃* → SiH* + CH₄(g); face: (110); cover of the other sites: H; site: two bonded surface atoms)", "what_changes": "the crystal", "about": "These values are gathered from the members' own records, and the series may have further members that aren't given here. A pair of members is compared in the methods that have both. The methods disagree on it if two put it in opposite orders, each by more than any stated margin, and it's otherwise too close to tell if one is within that margin. Signs are counted likewise. A percentage is null where the mean size is within the margin. Agreement between methods doesn't show that they're right.", "quantities": [{"quantity": "the barrier from the lowest earlier minimum on the surface to the saddle, in eV", "methods_and_checks": ["Plane-wave PAW DFT on slabs in the DFT code, with no zero-point terms. A learned potential proposed the structures, r²SCAN+rVV10 converged them, and any other method is a single point on those. This sort of step hasn't been checked against measurements. Where 17 of our saddles' energies from the gas were set against experiments, mostly for small molecules on silicon and metals, r²SCAN+rVV10 was off by 0.38 eV on average (70% of their mean size), and too low in 16. On the same structures the error was 0.30 eV (55%) in rev-vdW-DF2, 0.28 eV (51%) in RPBE. RPBE has no dispersion term, so can put a state that dispersion binds, as it does a large adsorbed molecule, far too high. The methods' agreement is therefore also counted without it. A value “on a cluster” is a hybrid's on the slab, corrected to the named method on a cluster that is cut from it, and so isn't independent of that hybrid's."], "members": [{"member": "Ge, at two bonded surface atoms (Ge–SiH₂CH₃ and Ge–H)", "r²SCAN+rVV10": 2.76, "CCSD(T) on a cluster": 2.92, "HSE06-D3(BJ)": 2.81, "rev-vdW-DF2": 2.57, "RPBE": 2.63, "ωB97M-V": 2.95}, {"member": "Si, at two bonded surface atoms (Si–SiH₂CH₃ and Si–H)", "r²SCAN+rVV10": 2.76, "CCSD(T) on a cluster": 2.92, "HSE06-D3(BJ)": 2.8, "rev-vdW-DF2": 2.58, "RPBE": 2.63, "ωB97M-V": 2.94}], "agreement": {"margin": 0.03, "all methods but CCSD(T) on a cluster and RPBE": {"on_each_member's_sign": {"agree": 2, "disagree": 0}, "on_each_pair's_order": {"agree": 0, "disagree": 0, "too_close_to_tell": 1}}, "all methods": {"on_each_member's_sign": {"agree": 2, "disagree": 0}, "on_each_pair's_order": {"agree": 0, "disagree": 0, "too_close_to_tell": 1}}, "HSE06-D3(BJ) against r²SCAN+rVV10": {"on_each_member's_sign": {"agree": 2, "disagree": 0}, "on_each_pair's_order": {"agree": 0, "disagree": 0, "too_close_to_tell": 1}, "mean_difference": 0.045, "mean_absolute_difference_as_percent_of_the_mean_size": 1.6, "mean_absolute_difference_in_changes_between_members_as_percent_of_their_mean_size": null}, "rev-vdW-DF2 against r²SCAN+rVV10": {"on_each_member's_sign": {"agree": 2, "disagree": 0}, "on_each_pair's_order": {"agree": 0, "disagree": 0, "too_close_to_tell": 1}, "mean_difference": -0.185, "mean_absolute_difference_as_percent_of_the_mean_size": 6.7, "mean_absolute_difference_in_changes_between_members_as_percent_of_their_mean_size": null}, "ωB97M-V against r²SCAN+rVV10": {"on_each_member's_sign": {"agree": 2, "disagree": 0}, "on_each_pair's_order": {"agree": 0, "disagree": 0, "too_close_to_tell": 1}, "mean_difference": 0.185, "mean_absolute_difference_as_percent_of_the_mean_size": 6.7, "mean_absolute_difference_in_changes_between_members_as_percent_of_their_mean_size": null}, "CCSD(T) on a cluster against r²SCAN+rVV10": {"on_each_member's_sign": {"agree": 2, "disagree": 0}, "on_each_pair's_order": {"agree": 0, "disagree": 0, "too_close_to_tell": 1}, "mean_difference": 0.16, "mean_absolute_difference_as_percent_of_the_mean_size": 5.8, "mean_absolute_difference_in_changes_between_members_as_percent_of_their_mean_size": null}, "RPBE against r²SCAN+rVV10": {"on_each_member's_sign": {"agree": 2, "disagree": 0}, "on_each_pair's_order": {"agree": 0, "disagree": 0, "too_close_to_tell": 1}, "mean_difference": -0.13, "mean_absolute_difference_as_percent_of_the_mean_size": 4.7, "mean_absolute_difference_in_changes_between_members_as_percent_of_their_mean_size": null}}}, {"quantity": "the largest rise on the whole way from the reactants to the products, any desorption included, in eV", "methods_and_checks": ["Plane-wave PAW DFT on slabs in the DFT code, with no zero-point terms. A learned potential proposed the structures, r²SCAN+rVV10 converged them, and any other method is a single point on those. This sort of step hasn't been checked against measurements. Where 17 of our saddles' energies from the gas were set against experiments, mostly for small molecules on silicon and metals, r²SCAN+rVV10 was off by 0.38 eV on average (70% of their mean size), and too low in 16. On the same structures the error was 0.30 eV (55%) in rev-vdW-DF2, 0.28 eV (51%) in RPBE. RPBE has no dispersion term, so can put a state that dispersion binds, as it does a large adsorbed molecule, far too high. The methods' agreement is therefore also counted without it. A value “on a cluster” is a hybrid's on the slab, corrected to the named method on a cluster that is cut from it, and so isn't independent of that hybrid's."], "members": [{"member": "Ge, at two bonded surface atoms (Ge–SiH₂CH₃ and Ge–H)", "r²SCAN+rVV10": 2.76, "CCSD(T) on a cluster": 2.92, "HSE06-D3(BJ)": 2.81, "rev-vdW-DF2": 2.57, "RPBE": 2.63, "ωB97M-V": 2.95}, {"member": "Si, at two bonded surface atoms (Si–SiH₂CH₃ and Si–H)", "r²SCAN+rVV10": 2.76, "CCSD(T) on a cluster": 2.92, "HSE06-D3(BJ)": 2.8, "rev-vdW-DF2": 2.58, "RPBE": 2.63, "ωB97M-V": 2.94}], "agreement": {"margin": 0.03, "all methods but CCSD(T) on a cluster and RPBE": {"on_each_member's_sign": {"agree": 2, "disagree": 0}, "on_each_pair's_order": {"agree": 0, "disagree": 0, "too_close_to_tell": 1}}, "all methods": {"on_each_member's_sign": {"agree": 2, "disagree": 0}, "on_each_pair's_order": {"agree": 0, "disagree": 0, "too_close_to_tell": 1}}, "HSE06-D3(BJ) against r²SCAN+rVV10": {"on_each_member's_sign": {"agree": 2, "disagree": 0}, "on_each_pair's_order": {"agree": 0, "disagree": 0, "too_close_to_tell": 1}, "mean_difference": 0.045, "mean_absolute_difference_as_percent_of_the_mean_size": 1.6, "mean_absolute_difference_in_changes_between_members_as_percent_of_their_mean_size": null}, "rev-vdW-DF2 against r²SCAN+rVV10": {"on_each_member's_sign": {"agree": 2, "disagree": 0}, "on_each_pair's_order": {"agree": 0, "disagree": 0, "too_close_to_tell": 1}, "mean_difference": -0.185, "mean_absolute_difference_as_percent_of_the_mean_size": 6.7, "mean_absolute_difference_in_changes_between_members_as_percent_of_their_mean_size": null}, "ωB97M-V against r²SCAN+rVV10": {"on_each_member's_sign": {"agree": 2, "disagree": 0}, "on_each_pair's_order": {"agree": 0, "disagree": 0, "too_close_to_tell": 1}, "mean_difference": 0.185, "mean_absolute_difference_as_percent_of_the_mean_size": 6.7, "mean_absolute_difference_in_changes_between_members_as_percent_of_their_mean_size": null}, "CCSD(T) on a cluster against r²SCAN+rVV10": {"on_each_member's_sign": {"agree": 2, "disagree": 0}, "on_each_pair's_order": {"agree": 0, "disagree": 0, "too_close_to_tell": 1}, "mean_difference": 0.16, "mean_absolute_difference_as_percent_of_the_mean_size": 5.8, "mean_absolute_difference_in_changes_between_members_as_percent_of_their_mean_size": null}, "RPBE against r²SCAN+rVV10": {"on_each_member's_sign": {"agree": 2, "disagree": 0}, "on_each_pair's_order": {"agree": 0, "disagree": 0, "too_close_to_tell": 1}, "mean_difference": -0.13, "mean_absolute_difference_as_percent_of_the_mean_size": 4.7, "mean_absolute_difference_in_changes_between_members_as_percent_of_their_mean_size": null}}}, {"quantity": "the reaction energy, in eV", "methods_and_checks": ["Plane-wave PAW DFT on slabs in the DFT code, with no zero-point terms. A learned potential proposed the structures, r²SCAN+rVV10 converged them, and any other method is a single point on those. This sort of step hasn't been checked against measurements. Where 17 of our saddles' energies from the gas were set against experiments, mostly for small molecules on silicon and metals, r²SCAN+rVV10 was off by 0.38 eV on average (70% of their mean size), and too low in 16. On the same structures the error was 0.30 eV (55%) in rev-vdW-DF2, 0.28 eV (51%) in RPBE. RPBE has no dispersion term, so can put a state that dispersion binds, as it does a large adsorbed molecule, far too high. The methods' agreement is therefore also counted without it. A value “on a cluster” is a hybrid's on the slab, corrected to the named method on a cluster that is cut from it, and so isn't independent of that hybrid's."], "members": [{"member": "Ge, at two bonded surface atoms (Ge–SiH₂CH₃ and Ge–H)", "r²SCAN+rVV10": 1.73, "HSE06-D3(BJ)": 1.75, "rev-vdW-DF2": 1.4, "RPBE": 1.2, "ωB97M-V": 1.99}, {"member": "Si, at two bonded surface atoms (Si–SiH₂CH₃ and Si–H)", "r²SCAN+rVV10": 1.89, "HSE06-D3(BJ)": 1.88, "rev-vdW-DF2": 1.66, "RPBE": 1.44, "ωB97M-V": 2.02}], "agreement": {"margin": 0.03, "all methods but RPBE": {"on_each_member's_sign": {"agree": 2, "disagree": 0}, "on_each_pair's_order": {"agree": 0, "disagree": 0, "too_close_to_tell": 1}}, "all methods": {"on_each_member's_sign": {"agree": 2, "disagree": 0}, "on_each_pair's_order": {"agree": 0, "disagree": 0, "too_close_to_tell": 1}}, "HSE06-D3(BJ) against r²SCAN+rVV10": {"on_each_member's_sign": {"agree": 2, "disagree": 0}, "on_each_pair's_order": {"agree": 1, "disagree": 0}, "mean_difference": 0.005, "mean_absolute_difference_as_percent_of_the_mean_size": 0.8, "mean_absolute_difference_in_changes_between_members_as_percent_of_their_mean_size": 18.8}, "rev-vdW-DF2 against r²SCAN+rVV10": {"on_each_member's_sign": {"agree": 2, "disagree": 0}, "on_each_pair's_order": {"agree": 1, "disagree": 0}, "mean_difference": -0.28, "mean_absolute_difference_as_percent_of_the_mean_size": 15.5, "mean_absolute_difference_in_changes_between_members_as_percent_of_their_mean_size": 62.5}, "ωB97M-V against r²SCAN+rVV10": {"on_each_member's_sign": {"agree": 2, "disagree": 0}, "on_each_pair's_order": {"agree": 0, "disagree": 0, "too_close_to_tell": 1}, "mean_difference": 0.195, "mean_absolute_difference_as_percent_of_the_mean_size": 10.8, "mean_absolute_difference_in_changes_between_members_as_percent_of_their_mean_size": 81.2}, "RPBE against r²SCAN+rVV10": {"on_each_member's_sign": {"agree": 2, "disagree": 0}, "on_each_pair's_order": {"agree": 1, "disagree": 0}, "mean_difference": -0.49, "mean_absolute_difference_as_percent_of_the_mean_size": 27.1, "mean_absolute_difference_in_changes_between_members_as_percent_of_their_mean_size": 50.0}}}]}